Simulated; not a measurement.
{"formula": "Tl2Mn2SbSe6", "space_group": "C2/m", "property": "electric field gradients and quadrupole couplings", "method": {"name": "r²SCAN+rVV10", "program": "dft", "known_error": "In our tests on 74 crystals, none a known magnet or with a U, 83 quadrupole couplings lay typically 10% from the measured ones, but small ones can be far off, and in four salts with nearly degenerate d orbitals Fe's Mössbauer splittings were mostly 1.6 to 3 times too large."}, "notes": ["The gradients are for atoms at rest. Vzz is the tensor's principal value of largest size. A coupling is the size of eQVzz/h, for the isotope's tabulated quadrupole moment Q (Stone, IAEA, INDC(NDS)-0833, 2021). A site's number counts its element's sites in the structure's order.", "Spin–orbit coupling is left out, which can move the gradients at and beside Tl and Sb. In our tests it moved some heavy elements' by next to nothing, and Bi's in Bi₂Se₃ by over half.", "We haven't compared a gradient at Tl with measurement, so the known error doesn't cover it.", "The gradients are those of the magnetic state, whose order, uneven filling of the orbitals or slight distortion can give a site a gradient or an asymmetry that the structure's symmetry forbids. Where it makes a site's atoms differ, the largest is given. An NQR line leaves out the hyperfine field of that order, which would split it.", "The remaining notes are on the crystal's structure and ground state.", "Without a U, r²SCAN+rVV10 can turn an insulating sulfide or selenide with moments into a metal, as r²SCAN did GaV₄S₈ in our tests, though most such metals had no gap in HSE06 either.", "r²SCAN+rVV10 can give a metal moments that are too large, or that the real one lacks, and can choose the wrong order."], "caution": "Some of these results are doubtful; see the notes after them.", "structure": {"cell": {"a": 6.612, "b": 11.472, "c": 7.71, "beta": 105.21}, "sites": [["Tl", "4g", 0, 0.1557, 0], ["Mn", "4h", 0, 0.3309, 0.5], ["Sb", "2c", 0, 0, 0.5], ["Se", "4i", 0.3026, 0, 0.3045], ["Se", "8j", 0.2401, 0.1771, 0.6979]], "relaxed_in": "r²SCAN+rVV10", "starting_structure": "a calculated one from the Alexandria database"}, "values": {"sites": {"Tl": {"Vzz_1e21_V_per_m2": -9.79, "asymmetry": 0.27}, "Mn": {"Vzz_1e21_V_per_m2": 0.38, "asymmetry": 0.77, "isotope": "55Mn", "quadrupole_coupling_size_MHz": 3.01, "highest_NQR_line_MHz": 0.827}, "Sb": {"Vzz_1e21_V_per_m2": -1.16, "asymmetry": 0.35, "Vzz_axis": "at 64° to its shortest bond (to Se)", "isotope": "121Sb", "quadrupole_coupling_size_MHz": 15.2, "highest_NQR_line_MHz": 4.47}, "Se1": {"Vzz_1e21_V_per_m2": 5.52, "asymmetry": 0.89}, "Se2": {"Vzz_1e21_V_per_m2": 9.99, "asymmetry": 0.59}}}, "ground_state": {"method": "r²SCAN+rVV10", "program": "dft", "energy_above_hull_meV_per_atom": 30, "magnetic_order": "ferromagnetic"}, "notes_on_the_results": {"notes": ["By Löwdin's projections, Sb's p orbital along the axis of Vzz holds 0.83 electrons, and the two across it 0.82 each on average. These counts move charge from anions to cations, so they compare only between sites with like neighbours, and to about 0.03 electron. In our tests an imbalance of under 0.2 electron followed the gradient poorly.", "At Tl, Mn, Se1 and Se2, a coarser mesh of k-points may change the gradient by up to a quarter, or by 0.04 × 10²¹ V/m² where it is small.", "Where the asymmetry is near 1, Vzz's sign and axis say little."]}, "run_times": {"this_property": ["r²SCAN+rVV10 single point with electric field gradients, 2 runs (11 atoms, spin-polarised): 94 s (384 k-points) and 3.6 min (720 k-points) on 16 vCPUs (Intel Xeon).", "r²SCAN+rVV10 single point (11 atoms, 384 k-points, spin-polarised): 54 s on 16 vCPUs (AMD EPYC).", "Together these used 97 vCPU-minutes."]}}